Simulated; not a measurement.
{"formula": "Ba4Pu3O10", "space_group": "C2/m", "property": "magnetic ordering temperature, exchange couplings and magnons", "method": {"name": "r²SCAN+U (U = 1 eV on Pu) fit to collinear orders' energies, with a classical Monte Carlo", "program": "The DFT code and UppASD 6.0.2", "known_error": "Our tests had too few crystals with such spins to give its error."}, "notes": ["The couplings are from the energies of collinear orders, with the relaxed crystal held. 25 runs were made, in cells of up to 68 atoms. The k-meshes have 8 to 18 points.", "The Curie–Weiss temperature is much rougher than an ordering temperature, and can have the wrong sign where couplings compete.", "With the same couplings, quantum spins S would have mean-field and Curie–Weiss temperatures (S + 1)/S times as large as these classical ones.", "With a U the couplings and magnons may still be too strong. Classical spins order too low, which can hide that in the temperature.", "An element's sites are numbered as they come in the structure.", "The remaining notes are on the crystal's structure and ground state.", "An order of f orbitals can distort a crystal far more here than it really does.", "With spin–orbit coupling a gap in r²SCAN+U is usually too narrow, so it needn't be nearer the real one than the gap without.", "r²SCAN+U can choose the wrong magnetic order, or give one to a crystal that really has none."], "caution": "Some of these results are doubtful; see the notes after them.", "structure": {"cell": {"a": 6.284, "b": 6.228, "c": 15.815, "beta": 101.09}, "sites": [["Ba", "4i", 0.3049, 0, 0.5904], ["Ba", "4i", 0.4403, 0, 0.8594], ["Pu", "2a", 0, 0, 0], ["Pu", "4i", 0.1449, 0, 0.285], ["O", "4e", 0.25, 0.25, 0], ["O", "4i", 0.0825, 0, 0.1421], ["O", "4i", 0.2341, 0, 0.4272], ["O", "8j", 0.1025, 0.253, 0.7176]], "relaxed_in": "r²SCAN+U (U = 1 eV on Pu)", "starting_structure": "a calculated one from the Alexandria database"}, "values": {"neel_temperature_K": null}, "ground_state": {"method": "r²SCAN+U", "program": "dft", "energy_above_hull_meV_per_atom": 30, "magnetic_order": "antiferromagnetic"}, "notes_on_the_results": {"notes": ["Because of the f moments of Pu, none of the figures below is given as a value.", "They are fitted to E = −Σ J e·e over pairs of unit vectors, so a positive J favours parallel spins. There are 16 couplings, out to 8.8 Å, which take in those of longer bonds. Of the couplings, 7 are too small to tell from none, and taken as none. The fit has no separate term for 2 bonds within that reach, the shortest at 7.72 Å, so their couplings are either missing or taken in by others. The fit misses the energies by 0.04 meV per spin, where those energies span 6.2 meV per spin. With only 8 of the couplings it misses by 0.07, so the others may be standing in for something else, and the results are rough. The spins are Pu1 4.0 and Pu2 4.0 μB, by the orders' net moments. Spin–orbit coupling is left out, and the functional describes the f moments of Pu badly, so what follows may be far from the truth.", "The chief couplings in meV, each with the first atom's number of such neighbours and how their spins lie: Pu1–Pu1 −1.17 (4 at 4.42 Å, opposed), −0.21 (2 at 6.23 Å, parallel), −0.15 (2 at 6.28 Å, parallel), +0.11 (4 at 8.85 Å, parallel); Pu1–Pu2 −0.80 (2 at 4.42 Å, opposed), −0.14 (4 at 6.23 Å, parallel), −0.14 (4 at 6.28 Å, parallel); Pu2–Pu2 −1.32 (4 at 4.42 Å, opposed), −0.19 (2 at 6.23 Å, parallel).", "All of one atom's couplings add up to: Pu1 +4.86, Pu2 +5.13 meV. In such a sum each counts as positive where it favours this order. In the model, parallel spins lie 6.2 meV per spin above this order, with the structure held.", "In the model this order is stable against every small turn, so no spiral, canting or other order lies lower.", "In a classical Monte Carlo (UppASD) it orders at 10 K, against 20 K in mean field. In one direction its order has next to no stiffness, since its layers or chains are hardly coupled or since couplings cancel, and a lone layer or chain of such spins never quite orders. So the Monte Carlo's figure is only an estimate: the temperature at which the order spreads across the finite sample that was simulated, or across one of its layers. Whether and where the real crystal orders would depend on its anisotropy and on quantum fluctuations, which are left out. The Curie–Weiss temperature is −28 K for these classical spins.", "Magnons, by UppASD's linear spin-wave theory without anisotropy: their band is 2.8 meV wide, and long waves travel at 1.3 km/s in the fastest direction. The long waves' speed in the slowest direction couldn't be settled.", "The remaining notes are on the crystal's structure and ground state.", "The crystal's relaxation began in space group I4/mmm with 17 atoms in the primitive cell, and didn't keep that symmetry.", "The ground state's moments on plutonium are the spins alone, without the orbital moments that spin–orbit coupling brings. The real moments on plutonium, and their order, may be quite different, or they may vanish.", "In rougher runs, whose k-points may differ, another magnetic order lies only 1.8 meV per Pu above the one that is given, and has a gap in r²SCAN+U that is about 0.3 eV narrower.", "The ground state's band edges weren't searched for again with spin–orbit coupling, so its gap with that may be too wide."]}, "run_times": {"this_property": ["r²SCAN+U single point, 25 runs (spin-polarised): from 46 s (34 atoms, 18 k-points) to 6.5 min (68 atoms, 9 k-points) on 16 vCPUs, summing to 77 min.", "UppASD, classical Heisenberg Monte Carlo temperature scan with the model's ground state and spin waves (6 spins and 44 couplings per cell, supercells of some thousands of spins): 45 s on 16 vCPUs (AMD EPYC).", "Together these used 21 vCPU-hours."]}}